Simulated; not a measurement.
{"formula": "BaCa5Te6", "space_group": "C2/m", "property": "point defect", "of": {"defect": "interstitial Te"}, "method": {"name": "HSE06 supercell at one k-point, with the atoms held where r²SCAN+rVV10 left them after a search in PBEsol, and corrected for its size", "program": "VASP 6.6.1, with our DFT code for the band gap and the permittivities, and pydefect 0.10.1 for the correction"}, "notes": ["Charges from +2 to −2 were calculated, in a supercell of 48 atoms whose images lie 12.1 Å apart. There, at one mean-value k-point, away from Γ, VASP relaxed 16 defect structures with PBEsol, and then, with r²SCAN+rVV10, the best at each charge that the defect held. A relaxation stops, often at its first step in the second functional, once it is predicted to gain under 4 meV more in the first or 8 meV in the second, and that gain is counted. One that runs out of steps may have up to 50 meV left. The size correction (after Kumagai and Oba) uses a static permittivity of 11.7 to 12.0 by axis.", "Each charge's spin was chosen at a k-point that splits degenerate levels, and in PBEsol unless another came close there, so a higher one may be the true one. Only its likeliest places were calculated, so a lower one may have been missed. Only the nearest neighbours are listed, so longer bonds may be left out.", "The remaining notes are on the crystal's structure and ground state.", "The gap in r²SCAN+rVV10 is typically 20 to 30% too narrow, by our tests.", "With spin–orbit coupling a gap in r²SCAN+rVV10 is usually too narrow, so it needn't be nearer the real one than the gap without."], "caution": "Some of these results are doubtful; see the notes after them.", "structure": {"cell": {"a": 7.926, "b": 13.724, "c": 7.918, "beta": 109.57}, "sites": [["Ba", "2a", 0, 0, 0], ["Ca", "2d", 0, 0.5, 0.5], ["Ca", "4g", 0, 0.3323, 0], ["Ca", "4h", 0, 0.1632, 0.5], ["Te", "4i", 0.2622, 0, 0.7416], ["Te", "8j", 0.2391, 0.3257, 0.7414]], "relaxed_in": "r²SCAN+rVV10", "starting_structure": "a calculated one from the Alexandria database"}, "values": {"host_band_gap_eV": 2.26, "stable_charges": [1, 0], "transition_levels": [{"charges": "+1/0", "above_valence_band_eV": 0.11, "below_conduction_band_eV": 2.15}]}, "ground_state": {"method": "r²SCAN+rVV10", "program": "our DFT code", "energy_above_hull_meV_per_atom": 25, "magnetic_order": "none"}, "notes_on_the_results": {"notes": ["VASP then ran HSE06 on six of the defect's structures and on the perfect cell, with the atoms held. Those are the states that were stable in r²SCAN or might become so, and the hybrid hasn't tested any other charge. The valence-band top is the perfect cell's highest level, moved by r²SCAN's step from its k-point to the true top, and the gap of 2.3 eV is HSE06's by our DFT code. These values leave out spin–orbit coupling, which narrows the ground state's gap by 0.26 eV.", "As the Fermi level rises through the gap, the defect's charge goes from +1 to 0. (+1/0) lies 0.11 eV above the valence-band top and 2.15 eV below the conduction-band bottom. No negative state was found to be stable in the gap (though the crossing (0/−1) lies only 0.19 eV inside the conduction band).", "Counting from the valence-band top, the study from r²SCAN+rVV10's energies, in the same gap, has (+1/0) at 0.19 eV.", "At a charge of 0, it has 1 Te at 2.72 Å and 3 Ca at 2.95 to 3.22 Å, and one Te atom has moved 1.4 Å away from it. At a charge of +1, with one unpaired electron and 56% of the atoms' spin on two Te, it has 1 Te at 2.69 Å and 2 Ca at 2.98 Å, and one Te atom has moved 1.4 Å away from it.", "The level (+1/0) lies so near the valence-band top that the charge +1 may not be stable."], "on_the_method": {"known_error": "This sort of defect wasn't checked systematically, but donors' levels deeper than 0.1 eV were 0.3 eV from measured ones on average, and anion vacancies' 0.5 eV."}}, "run_times": {"this_property": ["Our DFT code, r²SCAN single point, 2 runs (12 atoms): 14 s (3×3×3 k-mesh) and 36 s (96 k-points) on 4 vCPUs (AMD EPYC).", "Our DFT code, r²SCAN single point with band energies, 2 runs (12 atoms, 3×3×3 k-mesh): 14 s (bands at 52 k-points) and 16 s (bands at 80 k-points) on 16 vCPUs (AMD EPYC).", "Our DFT code, r²SCAN single point with band energies (12 atoms, 3×3×3 k-mesh, bands at 26 k-points): 26 s on 4 vCPUs (AMD EPYC).", "Our DFT code, HSE06 single point with band energies, 2 runs (12 atoms, 3×3×3 k-mesh): 2.3 min (bands at 1 k-point) and 3.0 min (bands at 3 k-points) on 16 vCPUs (Intel Xeon).", "Our DFT code, r²SCAN single point with band energies (12 atoms, 60 k-points, bands at 4 k-points): 8 s on 4 vCPUs (AMD EPYC).", "Our DFT code, r²SCAN DFPT Γ-point phonons, permittivity and Born charges with their ground state (12 atoms, 36 k-points, further k-points of its own for the field's response): 2.3 min on 16 vCPUs (Intel Xeon).", "pydefect, finite-size charge corrections, 31 runs: 1 to 4 s each on 4 vCPUs (AMD EPYC), summing to 60 s.", "Its runs, timed or not, include those on the perfect crystal, and the semilocal search for the defect's structures."]}}